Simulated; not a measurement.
{"material": "amorphous Y₀.₉Ti₀.₁O₁.₅₅ on GaN", "family": "amorphous insulators on GaN and silicon carbide", "design": {"channel": "GaN", "host": "Y", "guest": "Ti", "share": 0.1, "nitrogen": 0}, "what": "one cell of amorphous Y₀.₉Ti₀.₁O₁.₅₅", "formula": "Ti4Y36O62", "method": "Quenched from the melt with the learned potential PET-MAD, which also gave the vibrations, and relaxed with its cell in r²SCAN (our DFT code). The gap with vibrations is from one snapshot, so its difference from the gap at rest is noisy. A gap is at Γ. It passes over one filled level for every 20 anions, and up to as many empty ones that are spread over fewer than ten atoms. The optical permittivity is from r²SCAN in VASP.", "check_against_measurements": {"summary": "Barriers for holes were compared with 18 photoemission values from three groups, mostly of simple oxides on GaN. A change of insulator within one group's values was 0.63 eV off, against 1.03 eV for predicting no change, but among the metal oxides alone it was hardly better than predicting no change. Barriers for electrons failed the same check (1.6 eV off, no better than no change), and oxynitrides, the interface's own dipole and the other properties are unchecked.", "properties": {"barrier for holes": {"bar": "missed, with an error in a change of 0.63 eV, where 0.5 was allowed and predicting no change gives 1.03", "least_change_taken_as_resolved": "0.65 eV"}}, "failed": {"barrier for electrons": "an error in a change of 1.63 eV, against a bar of 0.50 and 1.60 for predicting no change"}}, "known_limit": "Against 12 measured cases on GaN and SiC, ten of this method's conduction edges were within about 0.8 eV, as often high as low. MgO's was about 3 eV too low, and that of an oxide of Al and Ti 1.5 eV too high. So a change in the barrier for electrons between insulators was no better than predicting none.", "caveats": ["By our own rule, a cell is partly crystallised if its cations' strongest Bragg peak is over half a perfect crystal's. Glassy ones have 0.15 to 0.4 of it, and some lie between.", "The hybrid's gaps of these glasses can miss those of real films by about 2 eV either way. Silica's is 9.9 eV against a measured 8.9 (Afanas'ev and Stesmans, 2000), and MgO's barriers on GaN are 2.3 eV for holes and 0.1 for electrons, against a measured 1.2 and 2.8 (Supardan and colleagues, 2019)."], "quench_ps": 13.8, "partly_crystallised": false, "density_g_cm3": 4.812, "optical_permittivity_zz": 3.831, "gap_ev": {"r2scan": 4.039, "hse06": 5.011, "dielectric_dependent_pbe0": 5.864, "dielectric_dependent_pbe0_with_vibrations": 5.766}, "cations": {"Ti": {"anions_around": 4.75, "median_bond_angstrom": 1.863}, "Y": {"anions_around": 6.417, "median_bond_angstrom": 2.293}}, "largest_force_left_ev_angstrom": 0.03, "structure_from_learned_potential": {"lattice_angstrom": [[11.503, 0.0, 0.0], [0.0, 11.503, 0.0], [0.0, 0.0, 11.503]], "sites_fractional": [["O", 0.3797, 0.1393, 0.2705], ["Y", 0.4997, 0.4316, 0.533], ["Y", 0.4895, 0.3115, 0.2669], ["Y", 0.8486, 0.9581, 0.6775], ["O", 0.138, 0.1221, 0.0657], ["O", 0.4038, 0.7864, 0.4609], ["O", 0.9519, 0.1303, 0.2648], ["Y", 0.9774, 0.9445, 0.2238], ["Y", 0.2223, 0.2439, 0.933], ["Y", 0.7489, 0.9261, 0.0212], ["O", 0.0573, 0.2832, 0.5809], ["O", 0.7754, 0.981, 0.2024], ["Y", 0.2081, 0.4991, 0.3877], ["Y", 0.8884, 0.7027, 0.8277], ["O", 0.3588, 0.564, 0.4848], ["O", 0.2181, 0.7868, 0.5945], ["O", 0.5625, 0.899, 0.9561], ["O", 0.5765, 0.668, 0.1344], ["Y", 0.1214, 0.4775, 0.7221], ["O", 0.4989, 0.6566, 0.6448], ["Y", 0.5112, 0.3029, 0.9208], ["Ti", 0.3529, 0.6831, 0.5852], ["O", 0.0874, 0.9367, 0.4699], ["O", 0.7918, 0.5341, 0.2248], ["O", 0.5654, 0.1367, 0.8256], ["Y", 0.7049, 0.1676, 0.5101], ["O", 0.5406, 0.4895, 0.3378], ["Y", 0.4922, 0.6719, 0.3134], ["O", 0.687, 0.4868, 0.553], ["Y", 0.7159, 0.4581, 0.7586], ["O", 0.2247, 0.0863, 0.8151], ["O", 0.838, 0.2818, 0.434], ["Y", 0.5008, 0.9299, 0.5352], ["O", 0.7715, 0.1532, 0.6893], ["O", 0.6671, 0.3221, 0.1966], ["O", 0.8812, 0.5973, 0.4566], ["O", 0.8384, 0.0228, 0.4888], ["Y", 0.6771, 0.5181, 0.0782], ["O", 0.7192, 0.6478, 0.7482], ["O", 0.1652, 0.9088, 0.2167], ["O", 0.6042, 0.034, 0.4227], ["Y", 0.1823, 0.9738, 0.6566], ["Y", 0.5933, 0.8002, 0.7785], ["O", 0.6395, 0.7499, 0.402], ["Y", 0.9927, 0.4729, 0.9947], ["O", 0.7806, 0.8617, 0.8423], ["Ti", 0.3127, 0.4738, 0.0756], ["O", 0.0148, 0.0633, 0.6567], ["O", 0.913, 0.8031, 0.3337], ["Ti", 0.7238, 0.1538, 0.852], ["O", 0.4505, 0.3973, 0.0994], ["O", 0.3006, 0.5455, 0.2209], ["Y", 0.4509, 0.7702, 0.0396], ["O", 0.9262, 0.3175, 0.0944], ["O", 0.9006, 0.7704, 0.6403], ["O", 0.0649, 0.6061, 0.8457], ["O", 0.2941, 0.8933, 0.9873], ["O", 0.3855, 0.1569, 0.9988], ["O", 0.5833, 0.2901, 0.4375], ["Y", 0.0009, 0.1238, 0.4668], ["O", 0.0465, 0.6157, 0.1126], ["O", 0.8284, 0.5577, 0.9505], ["O", 0.1594, 0.1734, 0.357], ["O", 0.9037, 0.4261, 0.7018], ["O", 0.4308, 0.9178, 0.7093], ["Y", 0.4378, 0.5417, 0.8097], ["Y", 0.7399, 0.9075, 0.3708], ["Y", 0.9485, 0.4237, 0.5108], ["Y", 0.2232, 0.7323, 0.8471], ["O", 0.3416, 0.3273, 0.4231], ["O", 0.293, 0.6232, 0.0065], ["Y", 0.9436, 0.6187, 0.2724], ["Y", 0.416, 0.0157, 0.8681], ["O", 0.3197, 0.0359, 0.4991], ["Y", 0.7327, 0.6773, 0.556], ["O", 0.1844, 0.3784, 0.0828], ["Y", 0.0689, 0.2715, 0.206], ["O", 0.3377, 0.397, 0.8978], ["O", 0.2772, 0.5944, 0.717], ["Y", 0.0521, 0.0006, 0.9255], ["Y", 0.2898, 0.0278, 0.1288], ["O", 0.372, 0.8018, 0.2185], ["Y", 0.1998, 0.7149, 0.1613], ["O", 0.0999, 0.5452, 0.547], ["O", 0.4326, 0.7228, 0.8586], ["O", 0.0759, 0.3396, 0.8532], ["O", 0.5841, 0.4861, 0.9165], ["O", 0.5233, 0.3907, 0.7177], ["O", 0.0423, 0.4296, 0.3261], ["Y", 0.2456, 0.8693, 0.3898], ["O", 0.0945, 0.864, 0.8028], ["O", 0.9477, 0.8969, 0.0428], ["O", 0.1474, 0.6915, 0.3489], ["Y", 0.7974, 0.1907, 0.158], ["Y", 0.0307, 0.737, 0.509], ["Ti", 0.3046, 0.1707, 0.4054], ["O", 0.6698, 0.8728, 0.6157], ["O", 0.895, 0.0893, 0.863], ["Y", 0.9597, 0.2353, 0.739], ["O", 0.7265, 0.3036, 0.8803], ["O", 0.715, 0.1076, 0.009], ["Y", 0.7209, 0.429, 0.3623]]}, "structure_after_r2scan": {"lattice_angstrom": [[11.491, 0.044, 0.148], [0.044, 11.033, -0.054], [0.148, -0.054, 11.936]], "sites_fractional": [["O", 0.3773, 0.1429, 0.2606], ["Y", 0.5053, 0.4417, 0.5299], ["Y", 0.4862, 0.324, 0.2715], ["Y", 0.8519, 0.9513, 0.6846], ["O", 0.1303, 0.1116, 0.0631], ["O", 0.4057, 0.774, 0.4508], ["O", 0.9434, 0.1298, 0.2662], ["Y", 0.9849, 0.9463, 0.209], ["Y", 0.2168, 0.2391, 0.9318], ["Y", 0.7438, 0.8967, 0.0289], ["O", 0.0564, 0.2992, 0.5832], ["O", 0.7685, 0.9779, 0.1996], ["Y", 0.2005, 0.491, 0.3954], ["Y", 0.8895, 0.6742, 0.81], ["O", 0.3371, 0.5439, 0.512], ["O", 0.2132, 0.7874, 0.5719], ["O", 0.5624, 0.893, 0.9508], ["O", 0.6072, 0.6878, 0.1215], ["Y", 0.1179, 0.4815, 0.7129], ["O", 0.5001, 0.6581, 0.633], ["Y", 0.5073, 0.2952, 0.9373], ["Ti", 0.3462, 0.6834, 0.5844], ["O", 0.0865, 0.9426, 0.464], ["O", 0.7874, 0.5415, 0.2195], ["O", 0.5718, 0.1273, 0.8316], ["Y", 0.701, 0.1858, 0.5297], ["O", 0.5443, 0.5092, 0.3452], ["Y", 0.5233, 0.6963, 0.3011], ["O", 0.7017, 0.4755, 0.5505], ["Y", 0.7107, 0.434, 0.757], ["O", 0.2194, 0.083, 0.817], ["O", 0.8408, 0.2824, 0.442], ["Y", 0.5071, 0.9168, 0.5387], ["O", 0.7682, 0.2251, 0.7056], ["O", 0.6669, 0.3203, 0.1987], ["O", 0.8716, 0.6067, 0.4462], ["O", 0.8343, 0.0329, 0.5116], ["Y", 0.6925, 0.5082, 0.0662], ["O", 0.7136, 0.632, 0.7432], ["O", 0.1713, 0.9041, 0.2198], ["O", 0.6071, 0.0411, 0.4447], ["Y", 0.1929, 0.9722, 0.6562], ["Y", 0.6035, 0.7883, 0.7872], ["O", 0.6435, 0.7772, 0.4177], ["Y", 0.0042, 0.4753, 0.9947], ["O", 0.788, 0.8425, 0.8483], ["Ti", 0.3122, 0.4625, 0.078], ["O", 0.0184, 0.0656, 0.6535], ["O", 0.919, 0.8136, 0.3285], ["Ti", 0.7255, 0.1564, 0.8617], ["O", 0.4534, 0.3865, 0.0999], ["O", 0.2947, 0.5183, 0.2245], ["Y", 0.4569, 0.756, 0.0332], ["O", 0.9233, 0.3202, 0.0957], ["O", 0.8962, 0.7665, 0.6338], ["O", 0.0694, 0.6024, 0.8543], ["O", 0.2952, 0.8851, 0.9869], ["O", 0.3804, 0.1469, 0.9931], ["O", 0.5884, 0.2963, 0.4286], ["Y", 0.0004, 0.1286, 0.4698], ["O", 0.0509, 0.6213, 0.1151], ["O", 0.835, 0.5548, 0.9516], ["O", 0.1558, 0.1859, 0.3559], ["O", 0.91, 0.4597, 0.7115], ["O", 0.3951, 0.9221, 0.6958], ["Y", 0.4357, 0.5336, 0.8018], ["Y", 0.7528, 0.9293, 0.3736], ["Y", 0.9306, 0.4374, 0.5228], ["Y", 0.2228, 0.7301, 0.8633], ["O", 0.3485, 0.3265, 0.4205], ["O", 0.3001, 0.6176, 0.0181], ["Y", 0.9436, 0.6171, 0.2697], ["Y", 0.4111, 0.0021, 0.8627], ["O", 0.3218, 0.0357, 0.4869], ["Y", 0.7271, 0.6769, 0.5591], ["O", 0.1768, 0.3732, 0.0768], ["Y", 0.0613, 0.2749, 0.2081], ["O", 0.3411, 0.3914, 0.9039], ["O", 0.2726, 0.6046, 0.7227], ["Y", 0.0452, 0.9982, 0.917], ["Y", 0.2904, 0.0239, 0.1236], ["O", 0.3848, 0.7977, 0.2087], ["Y", 0.2088, 0.7055, 0.1724], ["O", 0.0874, 0.5546, 0.5468], ["O", 0.4297, 0.7236, 0.8541], ["O", 0.0766, 0.3391, 0.849], ["O", 0.575, 0.4963, 0.9157], ["O", 0.5267, 0.3882, 0.7058], ["O", 0.0318, 0.4342, 0.3276], ["Y", 0.2489, 0.8702, 0.3903], ["O", 0.1002, 0.8607, 0.7971], ["O", 0.9436, 0.9021, 0.0386], ["O", 0.1491, 0.6845, 0.3487], ["Y", 0.7937, 0.1827, 0.1496], ["Y", 0.0255, 0.7463, 0.4965], ["Ti", 0.3035, 0.1702, 0.3951], ["O", 0.6664, 0.8807, 0.6395], ["O", 0.8876, 0.0861, 0.8417], ["Y", 0.9636, 0.2394, 0.7354], ["O", 0.7105, 0.3081, 0.9165], ["O", 0.7255, 0.0894, 0.0043], ["Y", 0.727, 0.4258, 0.3542]]}, "run_times": ["r²SCAN and HSE06 on the channel's crystal in our DFT code (4 atoms): 11 s on 16 vCPUs (Intel Xeon).", "melt, quench and vibrations of the glass with PET-MAD, 6 runs (102 atoms): 833 to 969 s each on 4 vCPUs (Intel Xeon).", "r²SCAN relaxation of the glass in our DFT code, 6 runs (102 atoms): 126 to 508 s each on 16 vCPUs (AMD EPYC, Intel Xeon).", "levels of the glass in our DFT code, once with HSE06 and twice with dielectric-dependent PBE0, 6 runs (102 atoms): 222 to 388 s each on 16 vCPUs (AMD EPYC, Intel Xeon).", "melt and quench of the insulator on the channel with PET-MAD, 10 runs (279 atoms): 524 to 1,206 s each on 16 vCPUs (AMD EPYC, Intel Xeon).", "r²SCAN relaxation of the stack in our DFT code, 10 runs (369 atoms): 256 to 1,077 s each on 16 vCPUs (AMD EPYC, Intel Xeon)."]}